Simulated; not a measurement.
{"formula": "CsInTe2", "space_group": "C2/c", "property": "the band gap in LAK, TASK, mTASK or HLE17, semilocal stand-ins for a hybrid", "method": {"name": "a meta-GGA made for gaps, starting from the crystal as relaxed in r²SCAN+rVV10", "program": "VASP 6.6.1", "settings": {"functional": "TASK"}, "run_in": "TASK", "in_general": "Each meta-GGA is self-consistent on the ground state's structure and magnetic order, without spin–orbit coupling. Against measured gaps, our mean signed errors for s–p semiconductors and for insulators over 4.5 eV were: TASK +0.1 and −0.5 eV, mTASK +0.4 and +0.5, LAK −0.2 and −2.4, HLE17 −0.3 and −1.7, and r²SCAN −0.6 and −2.5. All were low for oxides with empty d shells, and TASK averaged −0.7 in oxides and fluorides. VASP gives the levels, and our own scripts find the band edges. Any check in GPAW calls Libxc through a wrapper of our own for LAK and HLE17, and makes some of its PAW files afresh."}, "structure": {"cell": {"a": 12.387, "b": 12.387, "c": 18.161, "beta": 99.83}, "sites": [["Cs", "8f", 0.0354, 0.1874, 0.3966], ["Cs", "8f", 0.2158, 0.4368, 0.1125], ["In", "8f", 0.1028, 0.1871, 0.6647], ["In", "8f", 0.1463, 0.4368, 0.8334], ["Te", "4e", 0, 0.4209, 0.25], ["Te", "4e", 0, 0.9542, 0.25], ["Te", "8f", 0.0471, 0.3127, 0.9314], ["Te", "8f", 0.2042, 0.0606, 0.5679], ["Te", "8f", 0.2337, 0.188, 0.2513]], "relaxed_in": "r²SCAN+rVV10", "starting_structure": "a measured one from the Crystallography Open Database"}, "values": {"band_gap_in_TASK_in_eV": 2.63, "excess_of_the_least_direct_gap_over_the_band_gap_in_TASK_in_eV": 0}, "notes_on_the_results": {"notes": ["Band gap in TASK, by VASP, on the structure that r²SCAN+rVV10 gave: 2.63 eV, direct, at Γ.", "Band gap in r²SCAN+rVV10 itself, by our DFT code in the ground state: 1.91 eV, direct, at Γ."]}, "run_times": {"this_calculation": ["VASP, TASK ground state and band-edge search (32 atoms, 9 k-points): 99 min on 16 vCPUs (AMD EPYC)."]}}